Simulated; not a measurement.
{"fragment": "Al(CH3CH(CH2)CH3)3Cl", "formula": "AlC12H27Cl", "abbreviations": {"CH3CH(CH2)CH3": "isobutyl, C4H9"}, "face": "D0₂₃-ZrAl₃(110)", "about": "Part of a network of reactions for the thermal atomic layer deposition of ZrAl3 on itself. The slab was cut from the crystal at rev-vdW-DF2's lattice (a = 4.007, c = 17.296 Å), and is 8.6 Å thick, with its lowest 57% of atoms held and Al outermost. In rev-vdW-DF2 it had the lowest surface energy of 26 endings of 5 low-index faces that aren't polar, each in its smallest cell, at chemical potentials midway between those of the film's equilibria with its two neighbouring solids. In rev-vdW-DF2's tests of this slab with Cl, CO and an adatom, a finer k-mesh than the energies' moved an energy of adsorption by up to 0.03 eV (1.9%), a wider cell (where the site was the same) by 0.01 eV (0.7%), and more held layers by 0.05 eV (3.6%), where the percentages are of those energies' mean size. The film is taken to be this form of the crystal, though it may grow in another, or be amorphous.", "method": "Plane-wave PAW DFT. rev-vdW-DF2 made the structures and vibrations, from starts that learned potentials proposed, and r²SCAN+rVV10, optB88-vdW and RPBE are single points on those structures. optB88-vdW is close kin to rev-vdW-DF2, so their agreement shows little, and RPBE has no dispersion, so it binds large fragments too weakly. A star marks what is adsorbed. Each fragment is alone in its cell on a clean face, where a film that grows is crowded and rough. Energies are electronic, with no zero-point energy unless they say so. The slab is Al110Zr30, with its lowest 80 atoms held, in a cell of 2.45 nm² by 30 Å, with a dipole correction. Its k-mesh is 2×2 shifted for structures and 2×2 shifted for energies, which are extrapolated from a Gaussian smearing of 0.2 eV. Each energy had a search for lower electronic states. rev-vdW-DF2's also tested for a magnet, and the other methods have spin only where it found one. Free molecules and solids were relaxed in rev-vdW-DF2 too, in cells and meshes of their own, and each method has one cutoff for them and the slab. Atoms count as bonded within 1.22 times the sum of their covalent radii plus 0.1 Å, and hollows of different stacking aren't told apart. Wavenumbers are with the slab held still, so by the reduced mass the stretch of a bond to one of its atoms is too low, by up to about half where that atom is much the lighter.", "search": "The learned potential PET-MAD relaxed 112 starts, which were made by docking it at random sites. It then tried 96 changes to the lowest. Another learned potential relaxed 144 more starts. DFT relaxed 4 of the proposed structures.", "known_errors": ["Against 9 binding energies of H, O and small molecules on Ru, Rh and Ir, derived from measurements, the mean absolute error was 0.33 eV (29% of the mean size) in rev-vdW-DF2, 0.49 (43%) in r²SCAN+rVV10, 0.33 (29%) in optB88-vdW and 0.29 (25%) in RPBE. In rev-vdW-DF2, all of them were too strong. RPBE's error is mostly that of NH₃ and two alkanes, which it binds too weakly or not at all. In rev-vdW-DF2, 7 differences between them of over 0.2 eV (0.61 on average) were 25% off, and 100% had the right sign. So rev-vdW-DF2 missed our pass mark (0.2 eV and 25%, with differences under 50% off and 85% right in sign). Trends between faces are barely tested. No measured case had a halogen, a precursor or a large ligand, or was on Mo or a compound.", "In all 26 whole reactions that were checked against tabulated enthalpies (of metal halides, carbonyls and RuO₄), all four methods put the way from the gaseous precursor to the film too far uphill, by a mean 1.6 to 1.9 eV a molecule (47% to 57% of the mean size). Their spread doesn't show this error, and how it's shared among the steps is unknown.", "A random 75 early fragments were searched again, about three times as hard and from another seed. In rev-vdW-DF2 that found a state over 0.1 eV lower (3% of a mean formation energy) in 6 of them, by at most 0.8 eV. The larger ones among them had had about 50 to 65 starts on PET-MAD, where later ones have 112."], "first_starts_that_became_something_else_on_PET-MAD": {"Al(CH3CH(CH2)CH3)2Cl* + CH3CH(CH2)CH3*": 13, "Al(CH3CH(CH2)CH3)3* + Cl*": 8, "Al(CH3CH(CH2)CH3)2* + CH3CH(CH2)CH3* + Cl*": 6, "Al(CH3CH(CH2)CH3)Cl* + 2 CH3CH(CH2)CH3*": 3, "others": 2}, "formation_energy_eV": {"reaction": "Al(solid) + 12 CH4(g) + HCl(g) → Al(CH3CH(CH2)CH3)3Cl* + 11 H2(g)", "rev-vdW-DF2": 4.93, "r²SCAN+rVV10": 5.79, "optB88-vdW": 4.42, "RPBE": 8.54, "range": "4.12 eV, 70% of their mean size (1.37 eV without RPBE)", "signs": "agree"}, "in_rev-vdW-DF2": {"bonded": "C to 1 Al; Cl to 1 Al", "bonds_to_the_slab_Å": {"C28–Al(s)": [2.54], "Cl41–Al(s)": [2.34]}, "own_bonds_Å": {"Al1–C2": 1.99, "C2–C5": 1.55, "C5–C7": 1.53, "C5–C11": 1.53, "Al1–C15": 1.99, "C15–C18": 1.55, "C18–C20": 1.53, "C18–C24": 1.53, "Al1–C28": 2.06, "C28–C31": 1.52, "C31–C33": 1.53, "C31–C37": 1.53, "Al1–Cl41": 2.38}, "bader_charge_e": -0.97, "bader_charges_e": {"Al1": 2.27, "C2": -0.66, "C5": 0.08, "C7": 0.01, "C11": 0.02, "C15": -0.66, "C18": 0.1, "C20": 0.01, "C24": 0.02, "C28": -0.67, "C31": 0.07, "C33": 0.02, "C37": 0.02, "Cl41": -0.88}, "work_function_eV": {"clean": 4.21, "with_it": 4.32}, "largest_move_of_a_slab_atom_Å": 0.12, "poses_and_their_eV_above_it_on_the_structures_mesh": [["C to 1 Al; Cl to 1 Al", 0.0], ["Cl to 1 Al", 0.03], ["C to 1 Al; Cl to 1 Al", 0.03]], "structure_Å": "Al1 0.00 0.00 3.98; C2 -1.06 -1.55 4.63; H3 -0.37 -2.12 5.30; H4 -1.87 -1.21 5.30; C5 -1.65 -2.51 3.57; H6 -1.08 -2.41 2.61; C7 -3.10 -2.16 3.26; H8 -3.73 -2.29 4.16; H9 -3.52 -2.84 2.48; H10 -3.21 -1.13 2.90; C11 -1.54 -3.98 3.98; H12 -0.50 -4.27 4.17; H13 -2.11 -4.16 4.91; H14 -1.95 -4.65 3.21; C15 0.59 1.40 5.27; H16 1.53 0.98 5.69; H17 -0.12 1.38 6.12; C18 0.85 2.87 4.87; H19 1.45 3.34 5.67; C20 1.66 3.00 3.57; H21 2.60 2.43 3.62; H22 1.07 2.64 2.71; H23 1.91 4.06 3.38; C24 -0.45 3.67 4.78; H25 -0.25 4.73 4.55; H26 -1.01 3.63 5.72; H27 -1.10 3.28 3.98; C28 1.37 -0.59 2.56; H29 0.66 -1.20 1.96; H30 1.60 0.40 2.09; C31 2.62 -1.37 2.94; H32 3.18 -1.64 2.00; C33 3.61 -0.53 3.75; H34 3.87 0.39 3.22; H35 4.54 -1.10 3.92; H36 3.19 -0.26 4.73; C37 2.29 -2.70 3.60; H38 3.20 -3.30 3.75; H39 1.60 -3.29 2.97; H40 1.81 -2.56 4.58; Cl41 -1.47 1.05 2.43; Al(s) 1.32 -0.45 0.03; Al(s) -1.21 1.07 0.10"}, "run_times": ["a search for a fragment's poses with the learned potential PET-MAD (181 atoms): 1,992 s on 16 vCPUs (Intel Xeon).", "relaxations with a learned potential, and not DFT (181 atoms): 56 s on one shared H100.", "rev-vdW-DF2 relaxation of a slab, 5 runs (140 to 181 atoms): 65 to 830 s each on 16 vCPUs (AMD EPYC, Intel Xeon).", "rev-vdW-DF2 single point on a slab, with a search for lower electronic states, 4 runs (140 to 181 atoms): 97 to 773 s each on 16 vCPUs (AMD EPYC, Intel Xeon).", "r²SCAN+rVV10 single point on a slab, with a search for lower electronic states, 2 runs (140 to 181 atoms): 175 to 306 s each on 16 vCPUs (AMD EPYC, Intel Xeon).", "optB88-vdW single point on a slab, with a search for lower electronic states, 2 runs (140 to 181 atoms): 56 to 131 s each on 16 vCPUs (AMD EPYC).", "RPBE single point on a slab, with a search for lower electronic states, 2 runs (140 to 181 atoms): 41 to 143 s each on 16 vCPUs (AMD EPYC, Intel Xeon).", "rev-vdW-DF2 force constants of an adsorbate by finite differences in the DFT code, 7 runs (181 atoms): 1,292 to 4,204 s each on 16 vCPUs (AMD EPYC, Intel Xeon)."]}